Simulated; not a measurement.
{"formula": "Sc3Ag2Zn", "space_group": "P-3m1", "property": "optical response and colour of a metal", "method": {"name": "r²SCAN", "program": "dft", "known_error": "In our tests on 21 metals, its reflectance near 633 nm missed the measured one by 4 percentage points in the median, but by 19 to 28 in copper, TiN and AuAl₂, and in an earlier test by 38 in VN."}, "notes": ["The spectrum is that of independent particles, without local fields or spin–orbit coupling. The free electrons' damping isn't calculated, but taken as 0.1 eV. The transitions between bands are smeared by 0.1 eV, and their lifetimes, which would smooth peaks and dips, are left out.", "A reflectance is a flat surface's at normal incidence, and the colour is that of its mirror reflection in daylight. They and ε are means over polarisations. The film is free-standing and has that mean ε, and the sunlight is AM1.5G. The sphere is far smaller than the wavelength, and a value for a range is a mean over photon energy.", "r²SCAN puts the filled d bands of Ag too high, so any transitions from them begin too low, in a true metal by some tenths of an eV.", "The lowest plasmon is taken as the first energy at which ε₁ rises through zero with an ε₂ under 2, or under 5 if that zero is sharp. The strongest peak of energy loss can lie far higher. Over 8 eV ε₁ often grazes zero, so the plasmon can be many eV wide, and another zero could have counted. Its energy hasn't been tested against measurement."], "caution": "The crystal's structure or ground state is in some doubt; see the notes after the results.", "values": {"unscreened_plasma_energy_of_free_electrons_eV": 4.29, "least_unscreened_plasma_energy_over_polarisations_eV": 3.97, "polarisation_of_plasmon_and_onset": "across c", "lowest_plasmon_eV": 11.94, "interband_onset_eV": null, "reflectance_percent": {"450 nm": 40, "550 nm": 37, "633 nm": 44, "650 nm": 45}, "permittivity_at_633_nm": {"ε1": -1.2, "ε2": 9.1}, "interband_ε2": {"0.5 eV": 41, "0.75 eV": 14, "1 eV": 8.8, "1.25 eV": 11, "1.5 eV": 11, "2 eV": 8.6, "3 eV": 8.5, "5 eV": 6.6}, "plasmonic_quality_−ε1/ε2_at_633_nm": 0.13, "colour_CIELAB": {"L*": 69, "a*": 5, "b*": -2, "C*": 5}, "sunlight_absorbed_by_an_opaque_piece_percent": 45, "daylight_through_a_10_nm_film_percent": 44, "width_of_hyperbolic_range_eV": 0.0, "absorption_of_a_small_sphere_in_water_um2_per_um3": {"400 to 700 nm": 24, "700 to 1350 nm": 11}, "mean_interband_ε2_from_800_to_2500_nm": 14}, "structure": {"cell": {"a": 4.794, "c": 11.751}, "sites": [["Sc", "2c", 0, 0, 0.2472], ["Sc", "2d", "1/3", "2/3", 0.0825], ["Sc", "2d", "1/3", "2/3", 0.5857], ["Ag", "1a", 0, 0, 0], ["Ag", "1b", 0, 0, 0.5], ["Ag", "2d", "1/3", "2/3", 0.3293], ["Zn", "2d", "1/3", "2/3", 0.8327]], "relaxed_in": "r²SCAN", "starting_structure": "a calculated one from the Alexandria database"}, "ground_state": {"method": "r²SCAN", "program": "dft", "energy_above_hull_meV_per_atom": 7, "magnetic_order": "none"}, "notes_on_the_results": {"notes": ["The free electrons' plasma energy is 4.29 eV (4.4 across c and 4.0 along c). The plasmon is given for light polarised across c, where the crystal conducts best. That polarisation's ε₁ first rises through zero at 2.11 eV, but with an ε₂ of 8.5 that is too damped to count as a plasmon. The lowest zero that is sharp, or has little loss, is the plasmon at 11.94 eV.", "Up to 8 eV, the mean ε₂ of the transitions between bands has a local peak of 11 at 6.0 eV. For light polarised across c, the ε₂ of the transitions between bands is already over 1 at 0.3 eV, the lowest energy that is looked at, so no onset is given. A clear window, in which it stays under 1 just above the plasmon, is looked for only where the plasmon lies under 5 eV.", "Between 0.5 and 5 eV, a small sphere of it in water absorbs with its most prominent peak at 4.01 eV, where its cross-section for each volume is 51 μm² per μm³ and ε is 0.15 + 6.1i for the polarisation that absorbs most. The sphere's plasmon needs ε₁ near −3.5 and a small ε₂.", "The remaining notes are on the crystal's structure and ground state.", "Another structure of this formula, one from Alexandria in space group P4/mmm, lies 7 meV per atom below the crystal."]}, "run_times": {"this_property": ["r²SCAN single point with independent-particle optics (12 atoms, 243 k-points, 182 bands, k·p interpolation between the k-points): 2.1 min on 4 vCPUs (Intel Xeon)."]}}